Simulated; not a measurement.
{"formula": "NiGe2", "space_group": "Cmce", "property": "electron–phonon coupling and superconductivity", "method": {"name": "Harmonic phonons and their coupling to the electrons by linear response in r²SCAN, without spin–orbit coupling, and then the isotropic Eliashberg equations, with an assumed μ* of 0.13, the conventional value (arXiv:cond-mat/9604124), which we take at the phonons' root mean square energy", "program": "dft", "known_error": "In our tests on 39 superconductors it gave 0.3 to 5.5 times the measured transition temperature, and typically 1.3 times, on 20 its λ was typically 1.5 times the value inferred from experiment, and a few metals that hardly superconduct, or don't, got transitions of up to 12 K."}, "notes": ["The mesh of phonons stands for a supercell 11 Å wide. The electrons' smearing of 0.4 eV, with which the phonons were calculated, can hide a weak charge-density wave. For the sums over the Fermi surface, the phonons and their coupling were interpolated onto a much denser mesh.", "In our test, V and two compounds of Ni got three to five times their measured transitions, and other crystals that are rich in V, Cr or Ni may too.", "Our own script gets the gap at 0 K, which is Δ and not 2Δ, from the isotropic transition by Mitrović's fit, the coherence length from that gap, and the penetration depth from λ and the plasma energy, as means over directions for a crystal without defects.", "The remaining notes are on the crystal's structure and ground state.", "A real form can lie above another if it is made at high pressure or temperature. DFT can also misrank two forms, as r²SCAN puts rutile above anatase, and hcp Co above bcc."], "caution": "Some of these results are doubtful; see the notes after them.", "structure": {"cell": {"a": 10.806, "b": 5.74, "c": 5.731}, "sites": [["Ni", "8d", 0.1156, 0, 0], ["Ge", "8e", 0.25, 0.2445, 0.25], ["Ge", "8f", 0, 0.1546, 0.3434]], "relaxed_in": "r²SCAN", "starting_structure": "a calculated one from the Materials Project"}, "values": {"electron_phonon_coupling_lambda": 0.41, "lambda_by_the_element_that_moves": {"Ni": 0.13, "Ge": 0.28}, "three_lowest_branches_share_of_lambda_percent": 19, "most_strongly_coupled_share_of_the_zone_that_gives_half_of_lambda_percent": 46, "superconducting_temperature_K": 0.33, "superconducting_temperature_at_other_mu_star_K": {"0.10": 0.76, "0.16": 0.11}, "superconducting_temperature_anisotropic_K": 0.37, "superconducting_temperature_by_mcmillans_formula_K": 0.38, "superconducting_temperature_by_allen_and_dynes_formula_K": 0.39, "superconducting_gap_meV": 0.051, "london_penetration_depth_nm": 44, "coherence_length_nm": 2000, "sommerfeld_coefficient_with_phonon_enhancement_mJ_per_K2_per_mol_of_formula_units": 3.6, "states_of_both_spins_at_fermi_level_per_eV_per_atom": 0.36, "plasma_energy_eV": 5.3, "root_mean_square_fermi_speed_1e6_m_per_s": 0.67, "coupling_weighted_logarithmic_mean_phonon_energy_meV": 16, "coupling_weighted_root_mean_square_phonon_energy_meV": 18, "lambda_times_mean_square_phonon_energy_meV2": 130, "phonon_energy_below_which_half_of_lambda_lies_meV": 16, "highest_phonon_energy_meV": 32}, "ground_state": {"method": "r²SCAN", "program": "dft", "energy_above_hull_meV_per_atom": 89, "magnetic_order": "none"}, "notes_on_the_results": {"notes": ["The anisotropic transition temperature is from equations that let the gap vary over the Fermi surface, and follow the density of states away from the Fermi level. At a quarter of that temperature, the middle 90% of the states at the Fermi level have gaps of 0.043 to 0.067 meV, a spread of 44% of their mean. With a transition under 1 K, that spread is unsure, and isn't among the values.", "With an eighth of the points on the mesh for the Fermi surface, λ comes out 7% lower, and the transition 0.2 K lower. That is usually mostly the coarser mesh's own error, and no error bar. The full mesh's density of states is within 3% of the converged one. The phonons' own mesh wasn't refined. At q = (0.5, 0.5, 0) and q = (0.5, 0.5, 0.5) in the reciprocal axes of the cell that is given, where a distortion would double the primitive cell, the phonons are merely interpolated, so an instability there could be missed.", "The remaining notes are on the crystal's structure and ground state.", "Another structure of this formula, one built by analogy with a form of NiSi₂, in space group Fm-3m, lies 26 meV per atom below the crystal."]}, "run_times": {"this_property": ["r²SCAN single point (12 atoms, 72 k-points): 8 s on 4 vCPUs (AMD EPYC).", "r²SCAN single point (12 atoms, 560 k-points): 12 s on 16 vCPUs (AMD EPYC).", "r²SCAN relaxation (12 atoms, 240 k-points, 3 steps): 10 s on 16 vCPUs (AMD EPYC).", "r²SCAN DFPT electron–phonon coupling with its ground state, Boltzmann resistivity and Eliashberg equations (12 atoms, 216 k-points, 8-point q-mesh, 4,096-point fine k- and q-mesh): 5.5 h on 60 vCPUs (Intel Xeon).", "Together these used 330 vCPU-hours."]}}